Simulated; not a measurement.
{"formula": "Ba3CuTc2O9", "space_group": "C2/m", "property": "magnetic ground state among collinear orders", "method": {"name": "r²SCAN", "program": "dft", "known_error": "On oxides and halides that come out as metals without a U in our tests, it told rightly whether a magnet has a net moment or is an antiferromagnet in 25 of 44, and gave moments to 32 of 38 that have no magnetic order. Its competing phases and elements may have used any of our builds. Put on one zero, their energies agreed within 0.13 meV per atom in nine of ten, but about one magnetic run in fifty ended in another state."}, "notes": ["The moments are spins alone, and a site's is that within a sphere whose radius is about 0.4 of its atom's shortest bond. That holds only a third to three quarters of a 4d or 5d ion's spin.", "A label such as O4 counts that element's sites, in the structure's order.", "r²SCAN binds monovalent Cu in oxides too weakly against divalent Cu and the metal, by about 0.1 eV for each Cu atom in our test against measurement. So it makes Cu₂O unstable against CuO and Cu, though the real one is stable.", "Without a U, r²SCAN can turn an insulating oxide or halide with moments into a metal.", "r²SCAN can give a metal moments that are too large, or that the real one lacks, and can choose the wrong order."], "caution": "Some of these results are doubtful; see the notes after them.", "values": {"magnetic_order": "antiferromagnetic", "kind_of_order_is_decided_in_this_method": false, "net_moment_μB_per_formula_unit": 0.0, "site_moments_μB": {"Cu": [0.36, -0.36], "Tc": [0.84, -0.84], "O4": [0.03, -0.03], "O3": [0.11, -0.11]}, "list_of_orders": [{"order": "parallel spins (0.2 μB on Cu)", "energy_meV_per_magnetic_atom": 0}, {"order": "the ground state's order (spins opposed in 2/3 of the Cu–Tc pairs at 4.03 Å, 1/3 of the Tc–Tc pairs at 4.10 Å and 2/3 at 5.67 Å)", "energy_meV_per_magnetic_atom": 6.6}, {"order": "spins opposed in none of the Tc–Tc pairs at 4.10 Å and all at 5.67 Å (0.1 μB on Cu)", "energy_meV_per_magnetic_atom": 33}, {"order": "spins opposed in all of the Cu–Tc pairs at 4.03 Å, all of the Tc–Tc pairs at 4.10 Å and none at 5.67 Å (0.3 μB on Cu)", "energy_meV_per_magnetic_atom": 76}]}, "structure": {"cell": {"a": 10.072, "b": 5.624, "c": 7.048, "beta": 93}, "sites": [["Ba", "2a", 0, 0, 0], ["Ba", "4i", 0.3326, 0, 0.6645], ["Cu", "2c", 0, 0, 0.5], ["Tc", "4i", 0.3363, 0, 0.1709], ["O", "2b", 0, 0.5, 0], ["O", "4e", 0.25, 0.25, 0], ["O", "4i", 0.187, 0, 0.3194], ["O", "8j", 0.0778, 0.2566, 0.6834]], "relaxed_in": "r²SCAN", "starting_structure": "a calculated one from the Alexandria database"}, "ground_state": {"method": "r²SCAN", "program": "dft", "energy_above_hull_meV_per_atom": 17}, "notes_on_the_results": {"notes": ["By their coarse meshes of k-points, the list's energies can be several meV off.", "The crystal's relaxation began in space group P-3m1 with 15 atoms in the primitive cell, and didn't keep that symmetry.", "The magnetic order is undecided, since the states that were compared may fill their orbitals differently. The values are for the one that ends lowest. Spins are parallel out to 4.04 Å, and opposed in all of the Tc–Tc pairs at 4.18 Å and in none at 5.55 Å. The pairs that O bridges at over 140° are Cu–O–Tc at 3.95 Å (173°) and 4.20 Å (179°), 2/3 opposed; and Tc–O–Tc at 4.04 Å (180°) and 4.18 Å (180°), 1/3 opposed.", "This is the lowest state found from 16 collinear starts. The list's distances and energies, per Tc, are from rougher runs with fewer k-points, on the structure relaxed from parallel spins. With the two compared states relaxed and with the full k-points, this state lies 25 meV per Tc below parallel spins. The list leaves out further states, from +36 up.", "This order ends lower than in the list, after a relaxation that strains the crystal by up to 3.6% and shifts atoms by up to 0.13 Å.", "This order drops a symmetry axis through the Tc ions, whose partly filled d level can then take a filling of its orbitals that parallel spins may have missed. So its difference from parallel spins may not be a coupling of the spins, and the order is in doubt."]}}